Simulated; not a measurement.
{"formula": "BaMn2P2", "space_group": "I4/mmm", "property": "effective masses", "method": {"name": "r²SCAN without spin–orbit coupling or phonons, as the bare bands' conductivity masses, averaged over each edge's carriers at 300 K", "program": "The DFT code and BoltzTraP2 26.3.1", "known_error": "We have no test on magnets, whose masses depend strongly on the functional."}, "notes": ["A carrier's mass is the harmonic mean over directions.", "The distance to the next band is the least at one k-point, among the states within 0.1 eV of the edge.", "The moments are held in their order, which a real crystal may have lost at 300 K. Another order, even of nearly the same energy, can halve or double a heavy mass.", "Coordinates of k are in the reciprocal axes of the conventional cell.", "The remaining notes are on the crystal's structure and ground state.", "r²SCAN can choose the wrong magnetic order, or give one to a crystal that really has none."], "caution": "Some of these results are doubtful; see the notes after them.", "structure": {"cell": {"a": 4.036, "c": 13.072}, "sites": [["Ba", "2a", 0, 0, 0], ["Mn", "4d", 0, 0.5, 0.25], ["P", "4e", 0, 0, 0.3545]], "relaxed_in": "r²SCAN", "starting_structure": "a calculated one from the Materials Project"}, "values": {"electron_mass_mₑ": 0.34, "electron_masses_by_direction_mₑ": {"in the ab plane": 0.26, "along c": 0.84}, "electron_density_of_states_mass_mₑ": 0.57, "effective_density_of_conduction_states_at_300_K_per_cm3": 1.1e+19, "conduction_bottom_at": "near k = (0, 0, 0.6)", "distance_to_the_next_conduction_band_of_its_spin_eV": 0.18, "hole_mass_mₑ": 1.1, "hole_masses_by_direction_mₑ": {"in the ab plane": 1.6, "along c": 0.73}, "hole_density_of_states_mass_mₑ": 2.0, "effective_density_of_valence_states_at_300_K_per_cm3": 6.8e+19, "valence_top_at": "near k = (0.04, 0.04, 0)", "distance_to_the_next_valence_band_of_its_spin_eV": 0.03}, "ground_state": {"method": "r²SCAN", "program": "dft", "energy_above_hull_meV_per_atom": 0, "magnetic_order": "antiferromagnetic"}, "notes_on_the_results": {"notes": ["HSE06 puts the conduction bottom at zone-boundary point k = (0, 0, 1), so the electrons' masses may differ from these.", "The gap of these bands, 0.46 eV, is well under HSE06's, 1.03, but HSE06 can overstate the gaps of such compounds, so either may be the nearer.", "The real crystal may be a metal, without these band edges.", "The remaining notes are on the crystal's structure and ground state.", "Without a U, the gap in r²SCAN of a compound with moments on an open d shell can be several times too narrow."]}, "run_times": {"this_property": ["r²SCAN single point with band energies (5 atoms, 400 k-points, bands at 60 k-points, spin-polarised): 35 s on 4 vCPUs (Intel Xeon).", "r²SCAN single point with band energies, 5 runs (5 atoms, 400 k-points, spin-polarised): from 9 s (bands at 247 k-points) to 20 s (bands at 320 k-points) on 16 vCPUs, summing to 80 s.", "BoltzTraP2, band interpolation and Boltzmann transport (5 atoms, 10 bands, 723 irreducible k-points): 45 s on 4 vCPUs (AMD EPYC).", "Together these used 27 vCPU-minutes."]}}